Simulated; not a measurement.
{"formula": "Sr2Pd3P3", "space_group": "Immm", "property": "Seebeck coefficient against doping and temperature", "of": {"carriers": "holes"}, "method": {"name": "Boltzmann equation at a constant relaxation time, on HSE06's bands with spin–orbit coupling, as our own script fitted them to its levels and r²SCAN's", "program": "The DFT code and BoltzTraP2 26.3.1", "known_error": "In our tests on five undoped semimetals at 300 K, it had the wrong sign in two, and missed the measured coefficients by 8 to 79 μV/K, while it gave another, Fe₂VAl, a false gap of about 1 eV. In later tests with the DFT code on ScAs and WSi₂, whose bands overlap by over 1 eV, it had the right signs, and missed their small coefficients by up to 7 μV/K. Our only test on a doped crystal whose bands overlap by over 0.1 eV in r²SCAN was Cu₃SbSe₄, which is really a semiconductor, and there it missed measured coefficients by up to 370 μV/K."}, "notes": ["Each mass is that of one parabolic band with as many holes and the same conductivity or Seebeck coefficient. Those are of the holes alone, and count the undoped crystal's own among them. The Seebeck mass is null where no such band was found.", "The values without an axis are for grains of all orientations side by side.", "While one sign of carrier conducts, the coefficient depends on how the relaxation time changes with energy, and not on its length. The second set of values has scattering in proportion to the density of states, which in doped crystals missed measurements by more, nearly always falling short, and sometimes had the wrong sign. Among undoped semimetals it had the measured sign in CoSi, NbP, NbAs, TaAs and ScAs, but on r²SCAN's bands not in Fe₂VAl.", "Doping only moves the Fermi level in the static crystal's bands, which is crude at 10²¹ per cm³. Phonon drag and polarons are left out, and whether the crystal can be so doped or so heated isn't calculated.", "The remaining notes are on the crystal's structure and ground state.", "A measured crystal that otherwise matches it is reported with a distortion to a lower symmetry, which the calculated one lacks."], "caution": "Some of these results are doubtful; see the notes after them.", "structure": {"cell": {"a": 4.201, "b": 4.242, "c": 34.35}, "sites": [["Sr", "4i", 0, 0, 0.1775], ["Sr", "4j", 0.5, 0, 0.0727], ["Pd", "2a", 0, 0, 0], ["Pd", "2c", 0.5, 0.5, 0], ["Pd", "4j", 0.5, 0, 0.2508], ["Pd", "4j", 0.5, 0, 0.3899], ["P", "4i", 0, 0, 0.2887], ["P", "4i", 0, 0, 0.3544], ["P", "4j", 0.5, 0, 0.46]], "relaxed_in": "r²SCAN", "starting_structure": "a calculated one from the Materials Project"}, "values": {"net_doping_per_cm3": [1e+18, 1e+19, 1e+20, 1e+21], "seebeck_coefficient_microvolt_per_K": {"300 K": [0, 0, -1, -4], "600 K": [-2, -2, -2, -5], "900 K": [-2, -2, -3, -4]}, "seebeck_coefficient_with_scattering_by_density_of_states_microvolt_per_K": {"300 K": [-16, -16, -19, -45], "600 K": [-28, -28, -30, -50], "900 K": [-33, -33, -35, -51]}, "seebeck_coefficient_by_axis_microvolt_per_K": {"a": {"300 K": [-3, -3, -4, -8], "600 K": [-5, -5, -6, -10], "900 K": [-6, -6, -7, -11]}, "b": {"300 K": [2, 2, 1, -2], "600 K": [1, 1, 0, -3], "900 K": [-1, -1, -1, -4]}, "c": {"300 K": [2, 2, 2, 9], "600 K": [4, 4, 5, 18], "900 K": [11, 11, 13, 29]}}, "conductivity_over_relaxation_time_1e18_per_ohm_m_s": {"300 K": [240, 240, 240, 230], "600 K": [230, 230, 230, 230], "900 K": [230, 230, 230, 230]}, "conductivity_over_relaxation_time_by_axis_1e18_per_ohm_m_s": {"a": {"300 K": [340, 340, 340, 320], "600 K": [340, 340, 340, 320], "900 K": [330, 330, 330, 320]}, "b": {"300 K": [310, 310, 310, 310], "600 K": [310, 310, 310, 310], "900 K": [300, 300, 300, 300]}, "c": {"300 K": [58, 58, 58, 61], "600 K": [59, 59, 60, 63], "900 K": [63, 63, 63, 66]}}, "undoped_seebeck_coefficient_microvolt_per_K": {"300 K": 0, "600 K": -2, "900 K": -2}, "undoped_seebeck_coefficient_with_scattering_by_density_of_states_microvolt_per_K": {"300 K": -16, "600 K": -28, "900 K": -33}, "undoped_seebeck_coefficient_by_axis_microvolt_per_K": {"a": {"300 K": -3, "600 K": -5, "900 K": -6}, "b": {"300 K": 2, "600 K": 1, "900 K": -1}, "c": {"300 K": 2, "600 K": 4, "900 K": 11}}, "undoped_conductivity_over_relaxation_time_1e18_per_ohm_m_s": {"300 K": 240, "600 K": 230, "900 K": 230}, "undoped_conductivity_over_relaxation_time_by_axis_1e18_per_ohm_m_s": {"a": {"300 K": 340, "600 K": 340, "900 K": 330}, "b": {"300 K": 310, "600 K": 310, "900 K": 300}, "c": {"300 K": 58, "600 K": 59, "900 K": 63}}, "undoped_carriers_of_each_sign_per_cm3": {"300 K": 3.7e+21, "600 K": 3.7e+21, "900 K": 3.8e+21}, "fermi_level_below_the_valence_band_top_eV": {"300 K": [1.27, 1.27, 1.28, 1.36], "600 K": [1.26, 1.26, 1.27, 1.34], "900 K": [1.25, 1.25, 1.26, 1.33]}, "conductivity_mass_in_electron_masses": {"300 K": [0.87, 0.87, 0.88, 1.0], "600 K": [0.89, 0.9, 0.91, 1.1], "900 K": [0.92, 0.92, 0.93, 1.1]}, "seebeck_mass_in_electron_masses": {"300 K": [null, null, null, null], "600 K": [null, null, null, null], "900 K": [0.22, 0.22, 0.22, 0.25]}, "overlap_of_these_bands_eV": 2.1}, "ground_state": {"method": "r²SCAN", "program": "dft", "energy_above_hull_meV_per_atom": 0, "magnetic_order": "none"}, "notes_on_the_results": {"notes": ["The bands are r²SCAN's, corrected by a fit to HSE06's own levels at 51 k-points. Near the edges the fit misses a point that is left out of it by about 19 meV, on average.", "The bands have an overlap of 2.10 eV, against an overlap of 1.66 eV in r²SCAN with spin–orbit coupling. A narrow gap or an overlap can change much with the method, and these results with it.", "Within 0.3 eV of their top, the valence bands have maxima at a point near k = (0.08, 0, 0.01) (2 valleys). Here k is in the reciprocal axes of the conventional cell. Near the conduction band's bottom the fit misses one of HSE06's own levels by 50 meV. Valleys with a barrier of under 15 meV between them count as one.", "BoltzTraP2 interpolated the bands from 706 k-points that symmetry leaves distinct, and misses further points in and around the overlap by about 9 meV.", "If the real crystal has a gap, even HSE06 may leave it too narrow or closed, since the structure was relaxed without one, which can move the bonds that set it.", "The undoped crystal's own electrons and holes change the coefficient by 10 μV/K or more up to 10²¹ per cm³ at 300 K, up to 10²¹ at 600 K and up to 10²¹ at 900 K, and the second set's often at heavier doping and lower temperature too. Those values, of which some even have their sign reversed, hang on the overlap, and on giving electrons and holes the same relaxation time.", "The undoped values hang on the overlap, and the coefficient above all on the assumption that electrons and holes have the same relaxation time.", "No doping that was calculated gives the coefficient the carriers' own sign, so they have no power factor."]}, "run_times": {"this_property": ["r²SCAN+SOC single point with band energies, 15 runs (16 atoms, 192 k-points): from 41 s (bands at 9 k-points) to 82 s (bands at 83 k-points) on 16 vCPUs (AMD EPYC), summing to 17 min.", "Gaussian-process model of a hybrid's correction to the bands, 4 runs: 1 to 2 s each on 4 vCPUs (AMD EPYC), summing to 7 s.", "HSE06+SOC single point with band energies, 7 runs (16 atoms, 25 k-points, bands at 6 k-points, light settings): 4.8 to 8.5 min each on 32 vCPUs (AMD EPYC), summing to 48 min.", "BoltzTraP2, band interpolation and Boltzmann transport (16 atoms, 20 bands, 706 irreducible k-points): 24 s on 4 vCPUs (AMD EPYC).", "BoltzTraP2, band interpolation and search for valleys (16 atoms, 20 bands, 706 irreducible k-points): 16 s on 4 vCPUs (AMD EPYC).", "Together these used 30 vCPU-hours."]}}